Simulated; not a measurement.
{"material": "amorphous SiO₂/largely crystalline HfO₂ with an oxide layer of 75% La and 25% Zr", "family": "dipole layers between amorphous silica and largely crystalline hafnia", "design": {"dopant": "La", "codopant": "Zr", "share": 25}, "added_cations_1e14_per_cm2": {"La": 5.44, "Zr": 1.81}, "method": "Learned potentials made this structure. NEP89 quenched the two films, and PET-MAD relaxed them, and then, with every mass set to 25 u, melted the middle of the stack at 5000 K, held it at 3200 K for 4.5 ps, cooled it to 1400 K in 9 ps and then to 100 K, and relaxed it. r²SCAN at 500 eV (PAW, Γ point, dipole correction) then relaxed it for up to 12 steps, towards 0.12 eV/Å. Atoms tagged 0 stayed where the potentials put them, and those tagged 2 moved as one body. The undoped stacks' and crystalline oxides' values were calculated beforehand in the DFT code, with the same PAW files. A threshold shift is the vacuum step of a blank, which is the same stack with a layer of HfO₂, less this stack's.", "check_against_measurements": "This method missed its check: for six elements, differences between mean shifts were 0.32 V off, where 0.25 was allowed and predicting no change gives 0.44. That supports a large change's direction, and not its size. The other quantities are unchecked. No measured shift was compared for Zr.", "limits": "There is no silicon channel, gate metal or fixed charge, and the layer was put at the interface by hand. The potentials have no explicit long-range electrostatics. PET-MAD's energies favour large dipoles more than r²SCAN's do, so it probably exaggerates differences between layers. The slab's free faces can set its gap. The melt's height is fixed by an assumed volume for each oxide, which the added thickness mostly repeats.", "note": "This is one small glass. Its step scatters from glass to glass by 0.6 to 1.2 V, depending on the layer, so only the mean of many is a prediction. A state's shares are as the DFT code divides it among the atoms, and another division would give other shares.", "zero_of_the_shifts": "The blank only adds HfO₂ to HfO₂, which should shift nothing, yet its vacuum step lies 0.26 ± 0.05 V from that of the stack with no layer, for an unknown cause. So the zero of these shifts is unsure by about that much, and those from the blank were mostly more negative than the measured ones.", "threshold_shift_of_all_cells_V": {"mean": -0.582, "standard_error": 0.071, "cells": 128, "mean_from_the_stack_with_no_layer": -0.317}, "r2SCAN": {"vacuum_step_hafnia_less_silica_eV": -1.081, "slab_gap_eV": 4.29, "highest_filled_state_shares": {"O": 0.96, "Si": 0.0, "Hf": 0.04, "La": 0.0, "Zr": 0.0}, "lowest_empty_state_shares": {"O": 0.35, "Si": 0.01, "Hf": 0.11, "La": 0.08, "Zr": 0.45}, "threshold_shift_V": -0.622, "largest_force_left_eV_per_angstrom": 0.28, "dopants": {"La": {"effective_coordination_number": 5.09, "oxygen_bond_angstrom": 2.425, "share_of_its_oxygens_on_Si": 0.56, "share_of_its_oxygens_on_Hf": 0.44}, "Zr": {"effective_coordination_number": 5.12, "oxygen_bond_angstrom": 2.091, "share_of_its_oxygens_on_Si": 0.3, "share_of_its_oxygens_on_Hf": 0.6}}, "Si_O_Si_bridges": 40, "oxygens_on_one_Si": 16, "O_O_bonds": 0}, "structure_from_the_learned_potentials": {"cell_angstrom": [10.5, 10.5, 29.0], "elements": "O O O O O Si Si Si Si O Si Si O O O O O O O O Si Si O O Si Si O O O O Si O O Si Si O O Si O O Si Si Si Si O Si O O O O O O Si Si O O O Si O O O O O Si O O O O O Si O O Hf O Hf Hf Hf Hf O O O O O O O O O O O Hf O O O O O O O O O O O O O O Hf Hf Hf O O O O O Hf Hf Hf O O O O O Hf Hf Hf Hf Hf Hf O Hf O Hf Hf O O O O O Hf Hf O O Hf O O O La O O La O La O Zr O La O O O O O O O Zr La O La", "tags": "011010011110010011100101011000111100001111111011100001110000000000111001221111211121211221222121121212211212212121211212122122221122111121222112111111111111111111111", "positions_angstrom": [[1.5, 6.109, 8.481], [9.084, 10.352, 14.222], [1.045, 10.069, 11.127], [9.453, 1.032, 5.154], [9.223, 9.27, 11.84], [4.208, 8.184, 6.159], [9.647, 2.476, 5.949], [8.296, 5.006, 13.542], [10.16, 9.522, 10.496], [2.678, 5.369, 12.018], [8.189, 4.697, 9.341], [3.072, 6.487, 8.348], [7.533, 4.379, 7.85], [10.422, 3.016, 12.063], [8.498, 3.562, 5.536], [2.8, 2.696, 7.473], [2.239, 1.473, 9.783], [3.811, 3.907, 14.36], [4.028, 10.398, 19.795], [9.347, 2.106, 7.512], [7.524, 4.675, 6.264], [2.436, 0.42, 11.04], [7.769, 8.031, 7.593], [7.275, 6.111, 12.857], [6.704, 9.218, 7.623], [0.046, 6.749, 8.807], [4.331, 6.782, 14.254], [3.265, 4.152, 5.389], [8.193, 6.123, 5.88], [9.105, 8.671, 5.353], [5.488, 1.359, 16.048], [7.91, 3.625, 12.78], [9.393, 0.172, 9.604], [8.899, 2.786, 11.712], [9.963, 10.041, 5.666], [0.976, 9.902, 5.146], [5.645, 8.907, 6.438], [2.952, 1.328, 8.338], [5.654, 0.941, 10.915], [3.625, 9.861, 10.603], [2.92, 7.452, 14.827], [3.959, 5.926, 11.304], [8.313, 10.35, 12.761], [6.344, 5.897, 11.536], [9.586, 5.521, 9.245], [2.338, 2.895, 5.917], [8.36, 1.278, 12.01], [3.64, 6.492, 9.835], [7.223, 5.709, 10.201], [3.351, 7.867, 7.512], [0.69, 3.065, 5.784], [9.98, 10.101, 7.288], [4.397, 5.188, 6.027], [5.015, 10.408, 9.865], [5.93, 9.26, 9.103], [5.18, 7.037, 11.677], [5.934, 4.643, 5.824], [2.359, 10.478, 5.761], [3.961, 5.355, 7.596], [3.424, 9.337, 5.339], [2.252, 0.192, 7.393], [2.692, 1.472, 5.167], [4.458, 0.77, 8.602], [8.807, 7.499, 6.486], [10.143, 7.243, 7.349], [4.354, 6.725, 5.412], [10.43, 8.044, 9.823], [5.696, 2.956, 16.399], [8.414, 3.336, 10.221], [9.003, 0.622, 8.069], [7.481, 0.161, 7.64], [5.181, 4.688, 11.472], [3.954, 5.002, 23.425], [5.104, 3.251, 23.85], [8.186, 8.521, 19.738], [5.685, 3.416, 18.439], [0.298, 6.762, 18.182], [0.28, 10.177, 18.474], [10.354, 3.26, 23.854], [9.156, 1.015, 17.769], [1.563, 6.735, 20.142], [3.339, 8.979, 15.184], [2.662, 3.258, 23.801], [1.603, 1.274, 18.06], [5.425, 5.002, 22.036], [4.023, 3.068, 19.487], [6.905, 5.121, 18.202], [5.424, 8.504, 22.033], [10.351, 10.259, 23.849], [5.521, 10.142, 18.493], [7.909, 10.258, 23.799], [7.951, 8.507, 21.842], [5.425, 1.505, 22.031], [4.355, 0.787, 17.118], [2.659, 10.255, 23.796], [1.532, 10.232, 20.188], [1.158, 2.713, 15.467], [2.703, 1.51, 21.841], [4.298, 8.462, 18.189], [2.702, 8.509, 21.837], [9.354, 10.278, 19.997], [5.101, 10.254, 23.846], [5.099, 6.752, 23.849], [6.5, 1.533, 18.519], [8.289, 4.983, 19.734], [1.29, 10.26, 22.323], [2.723, 1.517, 19.763], [7.952, 5.006, 21.844], [10.35, 6.756, 23.85], [5.927, 6.603, 16.375], [7.907, 6.76, 23.799], [9.326, 8.735, 17.949], [6.543, 3.254, 22.324], [8.168, 1.463, 19.694], [1.293, 3.26, 22.325], [6.802, 8.471, 18.218], [9.384, 6.812, 19.741], [7.954, 1.51, 21.843], [6.792, 10.163, 20.177], [7.911, 3.258, 23.801], [5.488, 6.802, 18.507], [3.952, 8.503, 23.422], [9.202, 8.507, 23.427], [2.794, 4.967, 19.647], [6.539, 6.754, 22.325], [9.205, 5.006, 23.428], [2.658, 6.759, 23.792], [3.957, 1.504, 23.425], [4.321, 5.027, 17.917], [8.746, 10.026, 16.241], [6.54, 10.255, 22.324], [0.174, 8.509, 22.037], [6.813, 6.773, 20.169], [6.795, 3.422, 20.189], [10.121, 6.832, 16.211], [8.02, 8.194, 15.527], [9.206, 1.509, 23.428], [2.891, 8.436, 19.715], [0.175, 1.513, 22.038], [2.703, 5.004, 21.839], [1.288, 6.758, 22.321], [9.249, 3.168, 19.562], [4.035, 6.646, 19.92], [0.173, 5.008, 22.035], [1.408, 4.12, 13.45], [9.803, 5.537, 13.413], [9.305, 5.204, 17.861], [4.957, 2.287, 12.556], [7.913, 4.934, 15.116], [10.086, 7.831, 14.023], [6.715, 0.225, 16.225], [8.07, 6.291, 16.52], [1.687, 7.407, 13.813], [2.3, 0.689, 15.572], [1.468, 5.096, 18.154], [4.866, 1.085, 14.589], [2.697, 6.334, 16.016], [2.807, 1.272, 12.374], [6.863, 9.739, 12.995], [0.28, 10.1, 16.263], [1.476, 8.491, 18.245], [4.358, 5.214, 15.69], [0.166, 3.202, 17.498], [1.601, 3.245, 20.193], [5.76, 8.67, 14.614]]}, "structure_after_r2SCAN": {"cell_angstrom": [10.5, 10.5, 29.0], "elements": "O O O O O Si Si Si Si O Si Si O O O O O O O O Si Si O O Si Si O O O O Si O O Si Si O O Si O O Si Si Si Si O Si O O O O O O Si Si O O O Si O O O O O Si O O O O O Si O O Hf O Hf Hf Hf Hf O O O O O O O O O O O Hf O O O O O O O O O O O O O O Hf Hf Hf O O O O O Hf Hf Hf O O O O O Hf Hf Hf Hf Hf Hf O Hf O Hf Hf O O O O O Hf Hf O O Hf O O O La O O La O La O Zr O La O O O O O O O Zr La O La", "tags": "011010011110010011100101011000111100001111111011100001110000000000111001221111211121211221222121121212211212212121211212122122221122111121222112111111111111111111111", "positions_angstrom": [[1.5, 6.109, 8.481], [8.968, 10.311, 14.026], [1.104, 10.044, 11.079], [9.453, 1.032, 5.154], [9.302, 9.172, 11.733], [4.208, 8.184, 6.159], [9.647, 2.476, 5.949], [8.399, 4.827, 13.298], [10.231, 9.504, 10.428], [2.598, 5.507, 12.065], [8.204, 4.66, 9.308], [3.072, 6.487, 8.348], [7.533, 4.379, 7.85], [10.402, 2.671, 11.795], [8.498, 3.562, 5.536], [2.8, 2.696, 7.473], [2.256, 1.486, 9.788], [3.989, 3.718, 14.139], [4.256, 9.986, 19.421], [9.347, 2.106, 7.512], [7.524, 4.675, 6.264], [2.471, 0.429, 11.035], [7.769, 8.031, 7.593], [7.269, 5.949, 12.795], [6.704, 9.218, 7.623], [0.052, 6.728, 8.791], [4.218, 6.657, 14.028], [3.265, 4.152, 5.389], [8.193, 6.123, 5.88], [9.105, 8.671, 5.353], [5.629, 0.954, 15.794], [7.904, 3.47, 12.546], [9.448, 0.175, 9.584], [8.864, 2.584, 11.492], [9.963, 10.041, 5.666], [0.976, 9.902, 5.146], [5.645, 8.907, 6.438], [2.952, 1.328, 8.338], [5.688, 0.98, 10.84], [3.672, 9.88, 10.634], [3.041, 7.528, 14.804], [3.914, 5.97, 11.333], [8.281, 10.202, 12.557], [6.309, 5.833, 11.478], [9.59, 5.505, 9.247], [2.338, 2.895, 5.917], [8.23, 1.134, 11.814], [3.63, 6.512, 9.842], [7.211, 5.626, 10.173], [3.351, 7.867, 7.512], [0.69, 3.065, 5.784], [9.98, 10.101, 7.288], [4.397, 5.188, 6.027], [5.038, 10.411, 9.85], [5.932, 9.25, 9.096], [5.218, 7.036, 11.656], [5.934, 4.643, 5.824], [2.359, 10.478, 5.761], [3.961, 5.355, 7.596], [3.424, 9.337, 5.339], [2.252, 0.192, 7.393], [2.692, 1.472, 5.167], [4.458, 0.77, 8.602], [8.807, 7.499, 6.486], [10.143, 7.243, 7.349], [4.354, 6.725, 5.412], [10.502, 8.027, 9.783], [6.099, 2.488, 16.034], [8.419, 3.227, 10.046], [9.003, 0.622, 8.069], [7.481, 0.161, 7.64], [5.093, 4.688, 11.427], [4.197, 4.588, 23.016], [5.347, 2.837, 23.441], [8.447, 8.104, 19.339], [5.917, 3.006, 18.027], [0.6, 6.334, 17.722], [0.503, 9.789, 18.087], [10.597, 2.846, 23.445], [9.316, 0.658, 17.414], [1.8, 6.318, 19.713], [3.841, 8.832, 15.313], [2.905, 2.844, 23.392], [1.772, 0.901, 17.653], [5.668, 4.588, 21.627], [4.262, 2.698, 19.108], [7.116, 4.738, 17.807], [5.667, 8.09, 21.624], [10.594, 9.846, 23.44], [5.748, 9.72, 18.109], [8.152, 9.844, 23.39], [8.194, 8.094, 21.433], [5.668, 1.091, 21.622], [4.489, 0.58, 16.918], [2.903, 9.841, 23.387], [1.766, 9.844, 19.782], [1.302, 2.383, 15.018], [2.947, 1.096, 21.432], [4.547, 8.036, 17.879], [2.945, 8.095, 21.428], [9.59, 9.881, 19.616], [5.344, 9.84, 23.437], [5.342, 6.338, 23.439], [6.7, 1.126, 18.219], [8.527, 4.602, 19.331], [1.533, 9.846, 21.914], [2.984, 1.115, 19.314], [8.196, 4.592, 21.435], [10.593, 6.343, 23.441], [6.053, 6.212, 15.965], [8.151, 6.347, 23.39], [9.534, 8.364, 17.552], [6.786, 2.84, 21.915], [8.394, 1.078, 19.311], [1.536, 2.847, 21.916], [7.066, 7.966, 17.79], [9.645, 6.422, 19.326], [8.197, 1.096, 21.434], [7.02, 9.7, 19.755], [8.155, 2.844, 23.392], [5.707, 6.378, 18.187], [4.195, 8.089, 23.013], [9.446, 8.093, 23.018], [3.013, 4.536, 19.257], [6.782, 6.34, 21.916], [9.449, 4.593, 23.019], [2.901, 6.345, 23.383], [4.2, 1.09, 23.016], [4.496, 4.649, 17.529], [8.883, 9.702, 15.945], [6.784, 9.842, 21.915], [0.417, 8.095, 21.628], [7.063, 6.354, 19.791], [7.027, 3.043, 19.778], [10.312, 6.481, 15.804], [8.239, 7.864, 15.101], [9.449, 1.095, 23.019], [3.109, 8.039, 19.33], [0.419, 1.099, 21.628], [2.946, 4.59, 21.43], [1.531, 6.344, 21.912], [9.469, 2.787, 19.163], [4.269, 6.217, 19.577], [0.417, 4.594, 21.626], [1.568, 3.588, 13.04], [9.889, 5.314, 12.982], [9.537, 4.851, 17.462], [5.285, 2.253, 12.58], [8.174, 4.646, 14.875], [10.305, 7.552, 13.694], [6.732, -0.294, 16.016], [8.268, 6.046, 16.234], [1.887, 8.132, 13.869], [2.437, 0.305, 15.097], [1.699, 4.638, 17.736], [4.988, 0.757, 14.329], [2.653, 6.326, 15.856], [2.78, 1.288, 12.384], [6.863, 9.511, 12.617], [0.404, 9.764, 15.863], [1.686, 8.12, 17.866], [4.318, 5.122, 15.439], [0.314, 2.801, 17.084], [1.84, 2.823, 19.792], [5.96, 8.273, 14.232]]}, "run_times": ["melt and quench of 2 cells with the learned potential PET-MAD, 64 runs (165 atoms): 2,070 to 5,464 s each on 4 vCPUs (AMD EPYC, Intel Xeon).", "r²SCAN relaxation, 128 runs (165 atoms): 116 to 907 s each on 16 vCPUs (AMD EPYC, Intel Xeon).", "HSE06 single point, 4 runs (165 atoms): 551 to 879 s each on 16 vCPUs (AMD EPYC, Intel Xeon)."]}